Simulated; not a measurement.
{"formula": "MgMoO4", "space_group": "C2/c", "property": "band gap under pressure", "method": {"name": "r²SCAN+rVV10, from cells of slightly less and more volume with the shape and atoms relaxed, at 0 K", "program": "dft", "known_error": "In our tests of r²SCAN on nine mostly stiff crystals without moments, the gap's dE/d ln V was on average 1.0 eV from the measured one and its dE/dP 7 meV per GPa, though a soft crystal's error per GPa can be many times that."}, "notes": ["Its molecules, chains or layers are only weakly bound to one another, so the modulus, and any slope per GPa, is rough.", "The remaining notes are on the crystal's structure and ground state.", "In a wide-gap oxide of Ti, V, Nb, Ta, Mo or W, the gap in r²SCAN+rVV10 is typically 0 to 15% below the measured edge of absorption, by our tests."], "caution": "The crystal's structure or ground state is in some doubt; see the notes after the results.", "structure": {"cell": {"a": 6.279, "b": 12.014, "c": 4.828, "beta": 130.02}, "sites": [["Mg", "4e", 0, 0.0901, 0.25], ["Mo", "4e", 0, 0.5992, 0.25], ["O", "8f", 0.2171, 0.3175, 0.7317], ["O", "8f", 0.2441, 0.4587, 0.2203]], "relaxed_in": "r²SCAN+rVV10", "starting_structure": "a calculated one from the Alexandria database"}, "values": {"gap_slope_with_pressure_meV_per_GPa": -57.0, "gap_slope_with_log_volume_eV": 2.35, "least_direct_gap_slope_with_log_volume_eV": 2.33, "hydrostatic_bulk_modulus_GPa": 41.2}, "ground_state": {"method": "r²SCAN+rVV10", "program": "dft", "energy_above_hull_meV_per_atom": 45, "band_gap_eV": 3.37, "magnetic_order": "none"}, "notes_on_the_results": {"notes": ["With 2% less and more volume (steps of 0.02 in ln V), and the shape and atoms relaxed, the pressure changes by +0.90 and −0.74 GPa, which is a bulk modulus of 41.2 GPa. Each 1% of volume changes a by 0.01%, b by 0.89% and c by 0.08%, and the angles too.", "The r²SCAN+rVV10 gap changes by −48 meV when squeezed and by +46 meV when stretched, so dE/d ln V is 2.35 eV and dE/dP is −57.0 meV per GPa.", "The gap stays direct, so the least direct gap has nearly the same slope.", "The remaining notes are on the crystal's structure and ground state.", "The crystal lies 45 meV per atom above another structure of this formula, one built by analogy with a form of ZnMoO₄, in space group P2/c.", "Another structure of this formula, a measured one (COD 2300504) in space group C2/m, lies 27 meV per atom below the crystal."]}, "run_times": {"this_property": ["r²SCAN+rVV10 relaxation in a fixed cell, 7 runs (12 atoms, 252 k-points): from 8 s (1 step) to 17 s (5 steps) on 16 vCPUs (AMD EPYC), summing to 90 s.", "r²SCAN+rVV10 single point with band energies, 3 runs (12 atoms, 60 k-points): from 8 s (bands at 44 k-points) to 10 s (bands at 65 k-points) on 4 vCPUs (AMD EPYC), summing to 27 s.", "Together these used 26 vCPU-minutes."]}}